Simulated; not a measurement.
{"step": "SiHBr3* → SiHBr2* + Br*", "face": "TaSi₂(10-12)", "about": "Part of a network of reactions for the thermal atomic layer deposition of TaSi2 on itself. The slab was cut from the crystal at rev-vdW-DF2's lattice (a = 4.800, c = 6.586 Å), and is 7.6 Å thick, with its lowest 52% of atoms held and Si outermost. In rev-vdW-DF2 it had the lowest surface energy of 24 endings of 6 low-index faces that aren't polar, each in its smallest cell, at chemical potentials midway between those of the film's equilibria with its two neighbouring solids. In rev-vdW-DF2's tests of this slab with Cl, CO and an adatom, a finer k-mesh than the energies' moved an energy of adsorption by up to 0.009 eV (0.6%), a wider cell (where the site was the same) by 0.01 eV (0.7%), and more held layers by 0.06 eV (3.8%), where the percentages are of those energies' mean size.", "method": "Plane-wave PAW DFT in our DFT code. rev-vdW-DF2 made the structures and vibrations, from starts that learned potentials proposed, and r²SCAN+rVV10, optB88-vdW and RPBE are single points on those structures. optB88-vdW is close kin to rev-vdW-DF2, so their agreement shows little, and RPBE has no dispersion, so it binds large fragments too weakly. A star marks what is adsorbed. Each fragment is alone in its cell on a clean face, where a film that grows is crowded and rough. Energies are electronic, with no zero-point energy unless they say so. The slab is Ta27Si60, with its lowest 45 atoms held, in a cell of 1.53 nm² by 25 Å, with a dipole correction. Its k-mesh is 2×2 shifted for structures and 3×3 shifted for energies, which are extrapolated from a Gaussian smearing of 0.2 eV. Each energy had a search for lower electronic states. rev-vdW-DF2's also tested for a magnet, and the other methods have spin only where it found one. Wavenumbers are with the slab held still, so by the reduced mass the stretch of a bond to one of its atoms is too low, by up to about half where that atom is much the lighter. Reactants and products are each at their lowest found, and apart, from runs that aren't among those timed here. For a metal complex that any cycle doses, a whole silane, H2, O2, O3 and N2O, that is only among the forms in which it lands from the gas. Free molecules and solids were relaxed in rev-vdW-DF2 too, in cells and meshes of their own, and each method has one cutoff for them and the slab. Atoms count as bonded within 1.22 times the sum of their covalent radii plus 0.1 Å, and hollows of different stacking aren't told apart.", "search": "The learned potential PET-MAD began 18 scans and 40 guesses with the bonds half made, and refined the lowest, which it also tried at 24 other places. Another learned potential climbed from 32 copies of the lowest tops. DFT tried 3 of the lowest paths, and a lower one may exist. Moves between sites and conformers are taken to be faster than the step. One calculator jumped between all these structures, which is the likely cause of any warning on its trajectory's energy.", "known_errors": ["Against 15 barriers of small molecules on Ru, Rh, Ir and NiAl, derived from measurements (three are those of functionals that match molecular beams, one of them RPBE), the mean absolute error was 0.41 eV (46% of the mean size) in rev-vdW-DF2, 0.50 (55%) in r²SCAN+rVV10, 0.35 (39%) in optB88-vdW and 0.16 (18%) in RPBE. On average rev-vdW-DF2 put the 7 from the gas 0.56 eV (77%) too low, the 5 splittings on the surface 0.29 eV (31%) too low and the 3 recombinations 0.28 eV (22%) too high. In rev-vdW-DF2, 29 differences between them of over 0.2 eV (0.87 on average) were 58% off, and 86% had the right sign. So rev-vdW-DF2 missed our pass mark (0.2 eV and 25%, with differences under 50% off and 85% right in sign). RPBE met it. Trends between faces are barely tested. No measured case had a halogen, a precursor or a large ligand, or was on Mo or a silicide.", "A random 162 steps were searched again on PET-MAD alone, about three times as hard and from another seed. In rev-vdW-DF2 its top was over 0.1 eV lower (about 14% of a typical barrier) in 24, and that much higher in 11. Only 10 of the lower ones were converged saddles that lead to the products, and those were at most 0.5 eV lower.", "As a test of the program alone, VASP made r²SCAN+rVV10 single points on the same structures for 1099 steps of smaller fragments without spin. Its barriers differed from our DFT code's by a mean 0.004 eV (0.6% of their mean size), and by at most 0.03."], "outcome": "The top is a saddle that was converged on DFT's forces, with a negative curvature along its mode. DFT relaxations from its two sides gave the structures before and after it. Those could stop at 0.05 eV/Å, so either may be a shelf and no true minimum.", "top_above_the_reactants_eV": {"rev-vdW-DF2": 0.33, "r²SCAN+rVV10": 0.39, "optB88-vdW": 0.41, "RPBE": 0.43, "range": "0.10 eV, 26% of their mean size (0.08 eV without RPBE)"}, "top_above_the_free_molecule_eV": {"rev-vdW-DF2": -0.17, "r²SCAN+rVV10": -0.12, "optB88-vdW": -0.2, "RPBE": 0.7, "range": "0.90 eV, 303% of their mean size (0.08 eV without RPBE)", "signs": "differ, but only by RPBE's"}, "reaction_energy_eV": {"rev-vdW-DF2": -1.19, "r²SCAN+rVV10": -1.29, "optB88-vdW": -1.04, "RPBE": -0.76, "range": "0.53 eV, 50% of their mean size (0.25 eV without RPBE)", "signs": "agree"}, "rates": {"about": "By transition-state theory, at kT/h over the highest in free energy of the top and the two sides, with no tunnelling, diffusion or count of equivalent paths. Where two fragments meet, a constant is per site, and is to be multiplied by both coverages. The adsorbate's atoms vibrate harmonically on a rigid slab, with imaginary modes and those under 50 cm⁻¹ raised to that, which understates the entropy of what is loosely bound.", "°C": [200, 300, 400], "forward": {"rev-vdW-DF2_zero_point_change_to_the_top_eV": -0.04, "rev-vdW-DF2_prefactor_over_the_top_at_300_°C_per_s": "1.9e+12", "log10_rate_constant_per_s": {"rev-vdW-DF2": [9.2, 9.7, 10.1], "r²SCAN+rVV10": [8.5, 9.2, 9.7], "optB88-vdW": [8.3, 9.0, 9.5], "RPBE": [8.1, 8.8, 9.4], "range": [1.1, 0.9, 0.7], "range_without_RPBE": [0.9, 0.7, 0.6]}}, "backward": {"rev-vdW-DF2_zero_point_change_to_the_top_eV": -0.01, "rev-vdW-DF2_prefactor_over_the_top_at_300_°C_per_s": "5.0e+12", "log10_rate_constant_per_s": {"rev-vdW-DF2": [-3.4, -0.6, 1.4], "r²SCAN+rVV10": [-5.1, -2.0, 0.2], "optB88-vdW": [-2.7, 0.1, 2.0], "RPBE": [0.1, 2.3, 3.9], "range": [5.2, 4.3, 3.7], "range_without_RPBE": [2.4, 2.1, 1.8]}}, "from_the_gas": {"about": "Of an ideal gas that is trapped at every collision, and then either leaves or takes this step, on 15 sites a nm².", "collisions_per_site_and_s_at_10_Pa": [4900.0, 4500.0, 4100.0], "log10_chance_per_collision": {"rev-vdW-DF2": [-3.0, -3.1, -3.2], "r²SCAN+rVV10": [-3.5, -3.6, -3.6], "optB88-vdW": [-2.6, -2.8, -2.9], "RPBE": [-12.2, -10.7, -9.7], "range": [9.6, 7.9, 6.8], "range_without_RPBE": [0.9, 0.8, 0.7]}}}, "in_rev-vdW-DF2": {"apart": {"SiHBr3*": "no bond to the slab", "Br*": "Br to 1 Si and 1 Ta", "SiHBr2*": "Si to 1 Si and 1 Ta; H to 1 Ta"}, "along_the_path": {"before": {"eV_against_the_top_on_the_structures_mesh": -0.25, "parting_Br1–Si2_Å": 2.22, "bonded": "no bond to the slab"}, "top": {"eV_against_the_top_on_the_structures_mesh": 0.0, "parting_Br1–Si2_Å": 2.35, "bonded": "Br to 1 Ta; Si to 1 Si"}, "after": {"eV_against_the_top_on_the_structures_mesh": -1.04, "parting_Br1–Si2_Å": 3.48, "bonded": "Br to 1 Si and 1 Ta; Si to 1 Si"}}, "at_the_top": {"bonds_to_the_slab_Å": {"Br1–Ta(s)": [2.89], "Si2–Si(s)": [2.76]}, "own_bonds_Å": {"Br1–Si2": 2.35, "Si2–H3": 1.5, "Si2–Br4": 2.25, "Si2–Br5": 2.27}, "bader_charge_e": -0.18, "bader_charges_e": {"Br1": -0.58, "Si2": 2.23, "H3": -0.58, "Br4": -0.61, "Br5": -0.64}, "work_function_eV": {"clean": 4.94, "with_it": 5.15}, "d_band_centre_of_the_bonded_atoms_when_clean_eV": 0.62, "largest_move_of_a_slab_atom_Å": 0.12, "wavenumbers_cm-1": "47i 10 25 35 46 60 102 121 141 254 341 379 573 731 2006", "structure_Å": "Br1 0.00 0.00 2.15; Si2 1.74 -1.53 2.58; H3 3.03 -1.20 1.89; Br4 1.15 -3.66 3.04; Br5 2.21 -0.75 4.66; Ta(s) -0.31 -0.29 -0.71; Si(s) 1.31 -2.26 -0.04"}}, "notes": ["SiHBr3* is taken as it lands from the gas, with no full bond from its Si to the slab. A form with one may be much lower, and may be the one in which it lands on another face.", "In RPBE the reactant lies above the free molecule at this structure, so that method's rates here mean little."], "run_times": ["a search for a fragment's poses with the learned potential PET-MAD (92 atoms): 307 s on 16 vCPUs (AMD EPYC).", "a search for a step's saddles with the learned potential PET-MAD (92 atoms): 1,388 s on 16 vCPUs (AMD EPYC).", "rev-vdW-DF2 search for a saddle and its ends in our DFT code, with the learned potential PET-MAD choosing the steps, 2 runs (92 atoms): 479 to 2,828 s each on 16 vCPUs (AMD EPYC).", "rev-vdW-DF2 relaxation of a slab in our DFT code (87 atoms): 36 s on 16 vCPUs (AMD EPYC).", "rev-vdW-DF2 single point on a slab in our DFT code, with a search for lower electronic states, 3 runs (87 to 92 atoms): 24 to 328 s each on 16 vCPUs (AMD EPYC).", "r²SCAN+rVV10 single point on a slab in our DFT code, with a search for lower electronic states, 2 runs (87 to 92 atoms): 135 to 164 s each on 16 vCPUs (AMD EPYC).", "optB88-vdW single point on a slab in our DFT code, with a search for lower electronic states, 2 runs (87 to 92 atoms): 43 to 53 s each on 16 vCPUs (AMD EPYC).", "RPBE single point on a slab in our DFT code, with a search for lower electronic states, 2 runs (87 to 92 atoms): 44 to 48 s each on 16 vCPUs (AMD EPYC).", "searches for saddles and their ends with a learned potential, and not DFT (92 atoms): 21 s on one shared H100.", "rev-vdW-DF2 force constants of an adsorbate by finite differences in our DFT code (92 atoms): 454 s on 16 vCPUs (AMD EPYC)."]}